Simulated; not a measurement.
{"fragment": "SiClF2", "formula": "SiClF2", "face": "CsCl-type RuSi(110)", "about": "Part of a network of reactions for the thermal atomic layer deposition of RuSi on itself. The slab was cut from the crystal at rev-vdW-DF2's lattice (a = 2.931 Å), and is 6.3 Å thick, with its lowest 50% of atoms held and Ru and Si outermost. In rev-vdW-DF2 it had the lowest surface energy of 8 endings of 5 low-index faces that aren't polar, each in its smallest cell, at chemical potentials midway between those of the film's equilibria with its two neighbouring solids. In rev-vdW-DF2's tests of this slab with Cl, CO and an adatom, a finer k-mesh than the energies' moved an energy of adsorption by up to 0.03 eV (1.5%), a wider cell (where the site was the same) by 0.02 eV (1.1%), and more held layers by 0.04 eV (2.2%), where the percentages are of those energies' mean size. The film is taken to be this form of the crystal, though it may grow in another, or be amorphous.", "method": "Plane-wave PAW DFT. rev-vdW-DF2 made the structures and vibrations, from starts that learned potentials proposed, and r²SCAN+rVV10, optB88-vdW and RPBE are single points on those structures. optB88-vdW is close kin to rev-vdW-DF2, so their agreement shows little, and RPBE has no dispersion, so it binds large fragments too weakly. A star marks what is adsorbed. Each fragment is alone in its cell on a clean face, where a film that grows is crowded and rough. Energies are electronic, with no zero-point energy unless they say so. The slab is Ru32Si32, with its lowest 32 atoms held, in a cell of 0.97 nm² by 22.5 Å, with a dipole correction. Its k-mesh is 2×2 shifted for structures and 3×3 for energies, which are extrapolated from a Gaussian smearing of 0.2 eV. Each energy had a search for lower electronic states. rev-vdW-DF2's also tested for a magnet, and the other methods have spin only where it found one. Free molecules and solids were relaxed in rev-vdW-DF2 too, in cells and meshes of their own, and each method has one cutoff for them and the slab. Atoms count as bonded within 1.22 times the sum of their covalent radii plus 0.1 Å, and hollows of different stacking aren't told apart. Wavenumbers are with the slab held still, so by the reduced mass the stretch of a bond to one of its atoms is too low, by up to about half where that atom is much the lighter.", "search": "The learned potential PET-MAD relaxed 112 starts, which were made by docking it at random sites. It then tried 64 changes to the lowest. Another learned potential relaxed 144 more starts. DFT relaxed 5 of the proposed structures.", "known_errors": ["Against 9 binding energies of H, O and small molecules on Ru, Rh and Ir, derived from measurements, the mean absolute error was 0.33 eV (29% of the mean size) in rev-vdW-DF2, 0.49 (43%) in r²SCAN+rVV10, 0.33 (29%) in optB88-vdW and 0.29 (25%) in RPBE. In rev-vdW-DF2, all of them were too strong. RPBE's error is mostly that of NH₃ and two alkanes, which it binds too weakly or not at all. In rev-vdW-DF2, 7 differences between them of over 0.2 eV (0.61 on average) were 25% off, and 100% had the right sign. So rev-vdW-DF2 missed our pass mark (0.2 eV and 25%, with differences under 50% off and 85% right in sign). Trends between faces are barely tested. No measured case had a halogen, a precursor or a large ligand, or was on Mo or a compound.", "A random 75 early fragments were searched again, about three times as hard and from another seed. In rev-vdW-DF2 that found a state over 0.1 eV lower (3% of a mean formation energy) in 6 of them, by at most 0.8 eV. The larger ones among them had had about 50 to 65 starts on PET-MAD, where later ones have 112."], "first_starts_that_became_something_else_on_PET-MAD": {"SiClF* + F*": 1}, "formation_energy_eV": {"reaction": "2 HF(g) + SiH4(g) + HCl(g) → SiClF2* + 3.5 H2(g)", "rev-vdW-DF2": -4.67, "r²SCAN+rVV10": -4.97, "optB88-vdW": -4.78, "RPBE": -3.58, "range": "1.39 eV, 31% of their mean size (0.30 eV without RPBE)", "signs": "agree"}, "in_rev-vdW-DF2": {"bonded": "Si to 1 Ru; Cl to 1 Ru", "bonds_to_the_slab_Å": {"Si2–Ru(s)": [2.35], "Cl4–Ru(s)": [2.58]}, "own_bonds_Å": {"F1–Si2": 1.61, "Si2–F3": 1.61, "Si2–Cl4": 2.21}, "bader_charge_e": -0.1, "bader_charges_e": {"F1": -0.86, "Si2": 2.26, "F3": -0.86, "Cl4": -0.65}, "work_function_eV": {"clean": 5.14, "with_it": 5.64}, "d_band_centre_of_the_bonded_atoms_when_clean_eV": -1.33, "largest_move_of_a_slab_atom_Å": 0.11, "wavenumbers_cm-1": "38 60 70 151 162 181 208 256 359 397 815 861", "poses_and_their_eV_above_it_on_the_structures_mesh": [["Si to 1 Ru; Cl to 1 Ru", 0.0], ["Si to 1 Ru", 0.27], ["Si to 1 Ru; Cl to 1 Ru", 0.28]], "structure_Å": "F1 0.00 0.00 3.17; Si2 -0.81 1.05 2.26; F3 -2.07 1.44 3.18; Cl4 0.44 2.85 2.51; Ru(s) -1.07 0.70 -0.04; Ru(s) 0.62 3.09 -0.06"}, "run_times": ["a search for a fragment's poses with the learned potential PET-MAD (68 atoms): 351 s on 16 vCPUs (Intel Xeon).", "relaxations with a learned potential, and not DFT (68 atoms): 14 s on one shared H100.", "rev-vdW-DF2 relaxation of a slab, 6 runs (64 to 68 atoms): 22 to 402 s each on 16 vCPUs (AMD EPYC, Intel Xeon).", "rev-vdW-DF2 single point on a slab, with a search for lower electronic states, 3 runs (64 to 68 atoms): 13 to 132 s each on 16 vCPUs (AMD EPYC).", "r²SCAN+rVV10 single point on a slab, with a search for lower electronic states, 2 runs (64 to 68 atoms): 57 to 116 s each on 16 vCPUs (AMD EPYC).", "optB88-vdW single point on a slab, with a search for lower electronic states, 2 runs (64 to 68 atoms): 25 to 103 s each on 16 vCPUs (AMD EPYC, Intel Xeon).", "RPBE single point on a slab, with a search for lower electronic states, 2 runs (64 to 68 atoms): 15 to 82 s each on 16 vCPUs (AMD EPYC, Intel Xeon).", "rev-vdW-DF2 force constants of an adsorbate by finite differences in the DFT code (68 atoms): 588 s on 16 vCPUs (Intel Xeon)."]}